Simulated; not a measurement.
{"formula": "NaPtIrO4", "space_group": "Imma", "property": "band gap", "method": {"name": "HSE06, without phonons or spin–orbit coupling, but for the values that name the coupling", "program": "dft", "known_error": "We have no test on such crystals, and in our tests on nine compounds of Pd, Pt or Ir without moments, none an oxide, fluoride or chloride, HSE06 missed the measured gap by 0.3 eV on average, either way."}, "notes": ["In our tests on eight semiconductors of Ru or Ir, HSE06's gaps were 0.3 eV wider than measured on average, and r²SCAN's were the nearer in six.", "The change that spin–orbit coupling makes to the gap is from HSE06 made self-consistent with it.", "Coordinates of k are in the reciprocal axes of the conventional cell."], "values": {"band_gap_eV": 1.92, "gap_type": "indirect, but nearly direct", "valence_top_at": "zone-boundary point k = (0.5, 0, 0.5)", "conduction_bottom_at": "zone-boundary point k = (0, 0, 1)", "least_direct_gap_eV": 1.94, "least_direct_gap_at": "zone-boundary point k = (0, 0, 1)", "band_gap_with_spin_orbit_eV": 1.78, "gap_type_with_spin_orbit": "direct, or nearly so", "least_direct_gap_with_spin_orbit_eV": 1.78}, "structure": {"cell": {"a": 6.252, "b": 6.371, "c": 8.894}, "sites": [["Na", "4e", 0, 0.25, 0.6252], ["Pt", "4c", 0.25, 0.25, 0.25], ["Ir", "4a", 0, 0, 0], ["O", "8h", 0, 0.0446, 0.2303], ["O", "8i", 0.2083, 0.25, 0.0228]], "relaxed_in": "r²SCAN", "starting_structure": "a calculated one from the Alexandria database"}, "ground_state": {"method": "r²SCAN", "program": "dft", "energy_above_hull_meV_per_atom": 99, "band_gap_eV": 0.86, "band_gap_with_spin_orbit_eV": 0.72, "magnetic_order": "none"}, "run_times": {"this_property": ["HSE06 single point with band energies, 2 runs (14 atoms): 17 s (3×3×3 k-mesh, bands at 2 k-points) and 26 s (75 k-points, bands at 7 k-points) on 16 vCPUs (Intel Xeon).", "HSE06+SOC single point with band energies (14 atoms, 3×3×3 k-mesh, bands at 2 k-points): 4.0 min on 16 vCPUs (Intel Xeon).", "Together these used 76 vCPU-minutes."]}}